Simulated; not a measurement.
{"formula": "Nb2Se2IBr", "space_group": "Imm2", "property": "orbital make-up of the electronic states", "method": {"name": "r²SCAN+rVV10, with Löwdin's projections of the states", "program": "our DFT code", "known_error": "In our tests on 61 crystals, our DFT code and VASP agreed within 0.05 eV on a centre and 1 point on a share nine times in ten, but another choice of orbitals often changes a share by 10 to 60% of itself, and typically moves a centre by 0.1 eV, or by 0.3 for an early metal's d and 0.7 for a metal's p."}, "notes": ["Our DFT code projects the states on free atoms' orbitals, made orthogonal by Löwdin's method, and our own script averages over energy, so counts and shares are approximate.", "A shell's centre is the mean energy of the middle 80% of its filled states, over all its element's atoms, and its marks are the means around their 10% and 90% points. Its count includes its share of the bonds, so a formally empty shell has one too.", "Energies are from the valence-band top, and states are counted down to −17 eV. A shell may have gaps between its marks, so its centre is a mean and needn't be a level. Weight in a distant band can pull a mark far out, and the centre too.", "The shares of the highest filled and the lowest empty state are means over any states that are degenerate with them. Those within 0.3 eV can differ, since a flatter band nearby can outweigh that state.", "The rest of the states lies in shells that aren't named, such as most elements' outer s, or in no orbital, as between the atoms. Most metals' empty p shells aren't projected on, so their neighbours' counts and shares take in part of that weight.", "These states are calculated without spin–orbit coupling, which would split Br 4p, I 5p and Se 4p."], "caution": "The crystal's structure or ground state is in some doubt; see the notes after the results.", "values": {"filled_shells": {"Nb 4d": {"electrons_per_atom": 4.1, "centre_eV": -2.59, "lower_mark_eV": null, "upper_mark_eV": -0.4}, "Se 4p": {"electrons_per_atom": 4.3, "centre_eV": -3.36, "lower_mark_eV": -5.2, "upper_mark_eV": -1.8}, "I 5p": {"electrons_per_atom": 5.2, "centre_eV": -3.17, "lower_mark_eV": -5.2, "upper_mark_eV": -1.7}, "Br 4p": {"electrons_per_atom": 5.3, "centre_eV": -4.16, "lower_mark_eV": -5.5, "upper_mark_eV": -2.4}}, "shares_within_0.3_eV_of_the_valence_band_top_percent": {"Nb 4d": 80, "Se 4p": 11, "I 5p": 4, "Br 4p": 2, "the rest": 4}, "shares_within_0.3_eV_of_the_conduction_band_bottom_percent": {"Nb 4d": 81, "Se 4p": 9, "Br 4p": 2, "I 5p": 2, "the rest": 6}, "shares_of_the_highest_filled_state_percent": {"Nb 4d": 78, "Se 4p": 17, "I 5p": 3, "the rest": 2}, "shares_of_the_lowest_empty_state_percent": {"Nb 4d": 78, "Se 4p": 8, "I 5p": 3, "Br 4p": 3, "the rest": 8}}, "structure": {"cell": {"a": 7.669, "b": 7.457, "c": 10.489}, "sites": [["Nb", "4c", 0.2173, 0, 0], ["Nb", "4d", 0, 0.1853, 0.1912], ["Se", "4c", 0.2744, 0, 0.2347], ["Se", "4d", 0, 0.2458, 0.9533], ["I", "4c", 0.2565, 0, 0.7133], ["Br", "4d", 0, 0.2614, 0.4641]], "relaxed_in": "r²SCAN+rVV10", "starting_structure": "a calculated one, made by putting other elements into a structure from the Materials Project or the Crystallography Open Database and relaxing it with the learned potential PET-OMat"}, "ground_state": {"method": "r²SCAN+rVV10", "program": "our DFT code", "energy_above_hull_meV_per_atom": 6, "magnetic_order": "none", "kind_of_order_is_decided_in_this_method": false}, "notes_on_the_results": {"notes": ["Part of Nb 4d lies far down, among the s bands, which pull its lower mark down to −7.3 eV, so that isn't given as a value.", "The remaining notes are on the crystal's structure and ground state.", "A rougher run with a net moment of 2 μB held in the primitive cell lay 14.9 meV per atom lower, so a state with moments probably lies lower.", "In r²SCAN+rVV10, a gap as narrow as this crystal's is often half the real one, or less."]}, "run_times": {"this_property": ["Our DFT code, r²SCAN+rVV10 single point with density of states (12 atoms, 6×6×6 k-mesh, 11×11×11 k-mesh for the density of states): 3.1 min on 16 vCPUs (Intel Xeon)."]}}